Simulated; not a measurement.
{"formula": "C12H8CuN5S2", "space_group": "P-1", "property": "refractive index and optical absorption", "method": {"name": "r²SCAN+rVV10 by independent particles, moved to HSE06's gap, without excitons, local fields, phonons or spin–orbit coupling", "program": "dft", "known_error": "In our tests on 54 crystals with direct gaps over 1.2 eV, it missed the refractive index measured below the gap by 3% on average, while Abbe numbers were about a quarter too high, and absorption near the edge was often only half the measured."}, "notes": ["Local fields would lower the index and the absorption most for light polarised perpendicular to its chains.", "The onsets share the error of HSE06's gap. In our tests on 80 compounds of Cu or Ag, HSE06 missed the measured gap by 0.35 eV on average, and was usually too narrow.", "Coordinates of k are in the reciprocal axes of the conventional cell.", "The remaining notes are on the crystal's structure and ground state.", "r²SCAN+rVV10 puts Cu's and Ag's filled d levels too high, so such a compound's gap is typically 0.6 to 1.1 eV too narrow, and can close."], "structure": {"cell": {"a": 7.616, "b": 9.523, "c": 9.529, "alpha": 84.75, "beta": 85.14, "gamma": 68.6}, "sites": [["Cu", "2i", 0.047, 0.1754, 0.344], ["C", "2i", 0.1232, 0.8163, 0.0423], ["C", "2i", 0.1856, 0.5087, 0.6108], ["C", "2i", 0.179, 0.7094, 0.9411], ["C", "2i", 0.1955, 0.6735, 0.421], ["C", "2i", 0.2213, -0.01, 0.6883], ["C", "2i", 0.2605, 0.8626, 0.0878], ["C", "2i", 0.3081, 0.3854, 0.5406], ["C", "2i", 0.3222, 0.5581, 0.3453], ["C", "2i", 0.3778, 0.4112, 0.4059], ["C", "2i", 0.4464, 0.7968, 0.0355], ["C", "2i", 0.4739, 0.0257, 0.3254], ["C", "2i", 0.4864, 0.6865, 0.9395], ["N", "2i", 0.0924, 0.9556, 0.6717], ["N", "2i", 0.1261, 0.65, 0.5524], ["N", "2i", 0.3118, 0.0749, 0.3558], ["N", "2i", 0.3547, 0.6449, 0.8902], ["N", "2i", 0.3504, 0.0407, 0.7143], ["H", "2i", -0.0225, 0.8625, 0.0826], ["H", "2i", 0.1463, 0.7901, 0.3787], ["H", "2i", 0.2224, 0.9472, 0.1651], ["H", "2i", 0.3491, 0.2729, 0.5924], ["H", "2i", 0.3788, 0.5823, 0.2418], ["H", "2i", 0.3694, 0.3707, 0.101], ["H", "2i", 0.4786, 0.3188, 0.3499], ["H", "2i", 0.4417, 0.1717, 0.9301], ["S", "2i", 0.0089, 0.3271, 0.1312], ["S", "2i", 0.1121, 0.4675, 0.7869]], "relaxed_in": "r²SCAN+rVV10", "starting_structure": "a measured one from the Crystallography Open Database"}, "values": {"refractive_index_at_long_wavelengths": 1.9, "electronic_permittivity": 3.6, "refractive_index_at_589_nm": 1.96, "refractive_index_at_589_nm_by_polarisation": {"at 47° from c": 1.82, "at 40° from b": 1.98, "at 36° from a": 2.07}, "birefringence_at_long_wavelengths": 0.232, "birefringence_at_589_nm": 0.251, "abbe_number": 18, "onset_of_direct_absorption_at_1_per_μm_eV": 3.35, "onset_above_band_gap_eV": 0.11, "onset_of_direct_absorption_at_10_per_μm_eV": 4.17, "direct_absorption_at_589_nm_per_μm": 0, "efficiency_of_an_ideal_solar_cell_0.5_μm_thick_by_direct_absorption_percent": 2.0}, "ground_state": {"method": "r²SCAN+rVV10", "program": "dft", "energy_above_hull_meV_per_atom": 280, "magnetic_order": "none"}, "notes_on_the_results": {"notes": ["Every transition is moved up by 1.17 eV, which makes the least direct gap 3.25 eV, as in HSE06. That is also its band gap.", "The transition across r²SCAN+rVV10's least direct gap, at the zone-boundary point k = (0, 0, 0.5), is forbidden or nearly so: its Kane energy 2|p|²/m is under 0.01 eV. The first transition at that point whose mean Kane energy is 1 eV or more lies 2.33 eV higher.", "Some polarisation reaches 1 per μm at 3.33 eV, and at 3.72 eV all of them do, a spread of 0.39 eV. The first polarisation lies at 40° from a and the last at 43° from b, 88° apart.", "Up to 10 eV, the mean ε₂, smoothed, has peaks of 1.4 at 4.6 eV, 4.2 at 5.8 eV, 3.5 at 7.3 eV and 2.5 at 8.5 eV.", "The remaining notes are on the crystal's structure and ground state.", "Its volume ends 8% smaller and its cell's c ends 7% shorter than in the measured structure from which it began. The calculation leaves out thermal and zero-point expansion."]}, "run_times": {"this_property": ["HSE06 single point with band energies (56 atoms, 18 k-points, bands at 6 k-points): 51 s on 32 vCPUs (AMD EPYC).", "r²SCAN+rVV10 single point with independent-particle optics, 2 runs (56 atoms, 36 k-points): 56 s (1 k-point for the optics, 75 empty bands) and 12 min (147 empty bands) on 16 vCPUs (AMD EPYC).", "Together these used 4.0 vCPU-hours."]}}